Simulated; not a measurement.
{"formula": "V3Al7", "space_group": "C2/m", "property": "electric field gradients and quadrupole couplings", "method": {"name": "r²SCAN", "program": "dft", "known_error": "In our tests on 74 crystals, none a known magnet or with a U, 83 quadrupole couplings lay typically 10% from the measured ones, but small ones can be far off, and in four salts with nearly degenerate d orbitals Fe's Mössbauer splittings were mostly 1.6 to 3 times too large."}, "notes": ["The gradients are for atoms at rest. Vzz is the tensor's principal value of largest size. A coupling is the size of eQVzz/h, for the isotope's tabulated quadrupole moment Q (Stone, IAEA, INDC(NDS)-0833, 2021). A site's number counts its element's sites in the structure's order.", "The gradients are those of the magnetic state, whose order, uneven filling of the orbitals or slight distortion can give a site a gradient or an asymmetry that the structure's symmetry forbids. Where it makes a site's atoms differ, the largest is given. An NQR line leaves out the hyperfine field of that order, which would split it.", "The remaining notes are on the crystal's structure and ground state.", "r²SCAN can give a metal moments that are too large, or that the real one lacks, and can choose the wrong order."], "caution": "Some of these results are doubtful; see the notes after them.", "structure": {"cell": {"a": 14.051, "b": 3.751, "c": 5.589, "beta": 98.19}, "sites": [["V", "2a", 0, 0, 0], ["V", "4i", 0.195, 0, 0.6055], ["Al", "2c", 0, 0, 0.5], ["Al", "4i", 0.2033, 0, 0.1063], ["Al", "4i", 0.3953, 0, 0.6984], ["Al", "4i", 0.4026, 0, 0.1993]], "relaxed_in": "r²SCAN", "starting_structure": "a calculated one from the Alexandria database"}, "values": {"sites": {"V1": {"Vzz_1e21_V_per_m2": -2.36, "asymmetry": 0.22, "isotope": "51V", "quadrupole_coupling_size_MHz": 2.97, "highest_NQR_line_MHz": 0.632}, "V2": {"Vzz_1e21_V_per_m2": 1.58, "asymmetry": 1.0, "isotope": "51V", "quadrupole_coupling_size_MHz": 1.98, "highest_NQR_line_MHz": 0.38}, "Al1": {"Vzz_1e21_V_per_m2": -1.49, "asymmetry": 0.97, "isotope": "27Al", "quadrupole_coupling_size_MHz": 5.29, "highest_NQR_line_MHz": 1.41}, "Al2": {"Vzz_1e21_V_per_m2": -1.22, "asymmetry": 0.02, "Vzz_axis": "at 76° to its shortest bond (to Al)", "isotope": "27Al", "quadrupole_coupling_size_MHz": 4.33, "highest_NQR_line_MHz": 1.3}, "Al3": {"Vzz_1e21_V_per_m2": 1.33, "asymmetry": 0.85, "Vzz_axis": "at 46° to its shortest bond (to Al)", "isotope": "27Al", "quadrupole_coupling_size_MHz": 4.72, "highest_NQR_line_MHz": 1.28}, "Al4": {"Vzz_1e21_V_per_m2": 2.46, "asymmetry": 0.11, "Vzz_axis": "at 88° to its shortest bond (to V)", "isotope": "27Al", "quadrupole_coupling_size_MHz": 8.71, "highest_NQR_line_MHz": 2.61}}}, "ground_state": {"method": "r²SCAN", "program": "dft", "energy_above_hull_meV_per_atom": 75, "magnetic_order": "antiferromagnetic"}, "notes_on_the_results": {"notes": ["By Löwdin's projections, Al1's p orbital along the axis of Vzz holds 0.84 electrons, and the two across it 0.74 each on average; Al3's p orbital along the axis of Vzz holds 0.70 electrons, and the two across it 0.82 each on average; Al4's p orbital along the axis of Vzz holds 0.63 electrons, and the two across it 0.80 each on average. These counts move charge from anions to cations, so they compare only between sites with like neighbours, and to about 0.03 electron. In our tests an imbalance of under 0.2 electron followed the gradient poorly.", "At V1 and V2, a coarser mesh of k-points may change the gradient by up to a quarter, or by 0.04 × 10²¹ V/m² where it is small.", "Where the asymmetry is near 1, Vzz's sign and axis say little."]}, "run_times": {"this_property": ["r²SCAN single point with electric field gradients, 2 runs (20 atoms, spin-polarised): 72 s (336 k-points) and 2.7 min (660 k-points) on 16 vCPUs (AMD EPYC).", "r²SCAN single point (20 atoms, 378 k-points, spin-polarised): 80 s on 16 vCPUs (AMD EPYC).", "Together these used 84 vCPU-minutes."]}}